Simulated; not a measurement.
{"formula": "CuAl2", "space_group": "I4/mcm", "property": "dilute substitutional solute", "of": {"solute": "Ag"}, "method": {"name": "r²SCAN supercell, relaxed in a fixed cell and corrected for its strain", "program": "dft", "known_error": "In pure non-magnetic metals, plain r²SCAN missed 22 measured heats of solution by 0.13 eV on average and up to 0.5, 32 changes of volume by 0.6 Å³ and up to 3.8, with transition metals' the worst, and 18 bindings with a vacancy by 0.07 eV and up to 0.2, and all three heats at saturation were 0.3 to 0.7 eV too high; no compound was checked."}, "notes": ["One atom of Ag took the place of one of Cu or Al in a supercell of 48 atoms that repeats every 9.6 Å, and the atoms were relaxed in the fixed cell. Each of two unlike sites was calculated.", "No site between the atoms was calculated. Each relaxation kept its starting symmetry, so a lower form with less would have been missed. Zero-point motion and the entropy of vibrations are left out.", "In a compound the vacancy that binds most strongly may be a rare one, and the commonest may bind much less, or be repelled.", "The remaining notes are on the crystal's structure and ground state.", "A real form can lie above another if it is made at high pressure or temperature. DFT can also misrank two forms, as r²SCAN puts rutile above anatase, and hcp Co above bcc."], "caution": "Some of these results are doubtful; see the notes after them.", "values": {"replaces": "Cu", "heat_of_solution_from_its_element_eV": 0.52, "chemical_potential_of_the_replaced_atom_for_that_heat_from_its_element_eV": -0.48, "heat_of_solution_at_saturation_eV": 0.6, "change_of_volume_Å3_per_solute_atom": 9.0, "strongest_binding_with_a_neighbouring_vacancy_eV": 0.23, "that_vacancy_is_of": "Cu"}, "structure": {"cell": {"a": 5.997, "c": 4.805}, "sites": [["Cu", "4a", 0, 0, 0.25], ["Al", "8h", 0.1594, 0.6594, 0]], "relaxed_in": "r²SCAN", "starting_structure": "a measured one from the Crystallography Open Database"}, "ground_state": {"method": "r²SCAN", "program": "dft", "energy_above_hull_meV_per_atom": 52, "magnetic_order": "none"}, "notes_on_the_results": {"notes": ["Its heat of solution on Cu is 0.52 eV, counted from fcc Ag (space group Fm-3m). That is for the growth of the host that favours the solute most, with a chemical potential, counted from the element at 0 K, of −0.48 eV for Cu, in equilibrium with elemental Al. It would be 0.67 eV on Al, in the growth that favours each. At saturation the heat on Cu is 0.60 eV, with chemical potentials, counted from the elements at 0 K, of −0.09 eV for Ag and −0.48 eV for Cu, in equilibrium with elemental Al and solid AgAl from Alexandria. The higher that is, the less dissolves.", "Relaxing moves the nearest atoms: 2 Cu by 0.06 Å outwards on average; 8 Al by 0.08 Å outwards on average. By the cell's stress and the host's bulk modulus, each atom of Ag would swell the crystal by 9.0 Å³, or 62% of a mean atom's volume. For the fixed cell's strain, 0.03 eV has been taken off its energy there. For so large a misfit, larger cells changed the heats by up to 0.2 eV in our tests. The Ag has next to no moment.", "Its binding energy with a vacancy of Cu at 2.40 Å is 0.23 eV, so they attract. There the Ag moves 0.21 Å towards the empty site. With other neighbours it is 0.20 eV for Al at 2.56 Å. Each is counted from the solute and the vacancy in cells of their own, with every cell corrected for its strain.", "The remaining notes are on the crystal's structure and ground state.", "The crystal lies 52 meV per atom above another structure of this formula, one from the Materials Project in space group Fm-3m."]}, "run_times": {"this_property": ["Choice of a supercell: 2 s on 16 vCPUs (Intel Xeon).", "r²SCAN single point, 3 runs (6 atoms, 12×12×12 k-mesh): 9 to 13 s each on 4 vCPUs, summing to 32 s.", "r²SCAN single point, 12 runs: from 23 s (48 atoms, 3×3×3 k-mesh, spin-polarised) to 2.5 min (47 atoms, 6×6×6 k-mesh) on 16 vCPUs (AMD EPYC), summing to 11 min.", "r²SCAN relaxation in a fixed cell, 12 runs (3×3×3 k-mesh): from 15 s (48 atoms, 4 steps) to 49 s (48 atoms, 5 steps) on 16 vCPUs, summing to 5.0 min.", "Together these used 4.2 vCPU-hours.", "Its runs, timed or not, include those on the perfect crystal, but not any shared ones behind its elements' energies and its competing phases."]}}